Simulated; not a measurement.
{"what": "Modifying a surface, as before an etch: added S, on bare Mo(211)", "coverage": "16 S atoms in the cell, which is 16.5 per nm², or 2 for each (1×1) cell of the unreconstructed face", "series": "The coverage changes, through 1, 2, 4, 6, 8, 12 and 16 in the cell.", "method": "Plane-wave PAW DFT in our DFT code, with a smooth cutoff centred on 570 eV, a shifted 3×4 mesh, a dipole correction, and Gaussian smearing of 0.2 eV, extrapolated to zero. Slabs and gases were relaxed in r²SCAN+rVV10. RPBE and rev-vdW-DF2 are single points on the r²SCAN+rVV10 structures and lattice, and of those only rev-vdW-DF2 has dispersion. The cell keeps the untreated lattice, so a modified layer can be strained. Energies have no zero-point, thermal or spin–orbit terms, and none is a barrier. Each slab's energy had a search for lower electronic states, spin-polarised ones included. Each gas is the lowest of a few shapes, in each functional's own lowest spin, which needn't be the measured ground state.", "starting_surface": "Mo₆₄, over 96.8 Å². The slab was cut from the bulk crystal, with 8 atomic layers. The lowest 3 are held at the bulk's places.", "search": "Basin hopping with short anneals, on the learned potentials PET-MAD-XS and PET-MAD-S (1.6), which have no spin, tried 25,383 structures, with the added atoms on the surface, in its bonds and beneath it. From the lowest, 200 more were tried on another learned potential. The surface's own atoms could move, but none was added or lost. A structure didn't count if a molecule had come off, if two like added atoms had bonded, if one lay among the held atoms, or if it stood over 6 Å above the starting top. DFT calculated 8 of them and relaxed 6, with PET-MAD-S choosing the optimiser's steps. 8 others went uncalculated, for want of time. The lowest in this cell needn't be the real surface's form, nor one that it can reach.", "known_errors": "This kind's check against measurements passed for structures, and missed for energies and levels. In r²SCAN+rVV10, 25 bond lengths of adatoms on metals, Si and Ge were off by a mean 1.3% (0.03 Å), and the commonest site was right in all 30 layers, though for I on Ni(100) the lowest structure was a rebuilt one, and not the measured overlayer. It overbound H, O, Cl and I on metals by a mean 12% of the bond to the free atom (0.41 eV in 14 cases, against a mark of 8%), and by 28% in the four with a halogen. On those 14, rev-vdW-DF2 erred by 12% and RPBE by 5%. They take the lowest calculated coverage, which can be below the measured one. In r²SCAN+rVV10, eight changes of a work function, ionisation energy or electron affinity were off by a mean 38% (0.51 eV, against a mark of 25%), and 11 of 12 measured signs were right. The largest error was 87% (2.6 eV), for O on diamond, where the search found a rebuilt layer that the real surface needn't have. Against nine measured enthalpies of reactions among main-group gases, the bare electronic energies were off by a mean 2% (0.16 eV) in r²SCAN+rVV10, 8% in RPBE, 5% in rev-vdW-DF2 and 2% in HSE06. Against four of tungsten's fluorides, which also lack spin–orbit coupling, r²SCAN+rVV10 overbound by a mean 7% (0.9 eV). Removal energies haven't been checked against measurements, and aren't etch rates. They can jump by several eV between coverages, with how well the hole heals. Of about 1,600 whose remaining atoms another calculation also reached, a fifth were over 10% lower with the rest in its lowest known form. RPBE's removal energies can be far below the others'. In one test each on Si, TiN and HfO₂, relaxing the slabs in RPBE at its own volume raised them by 1, 5 and 19% (up to 0.65 eV), which closed under a fifth of that difference. A second search, twice as hard and from another seed, ended over 0.05 eV a cell above or below the first in 3 of 78 plain overlayers, and in 33 of 76 rebuilt layers. Those 33 differed by a median 3% of the mean reaction energy (0.04 eV), and four by over 10%. On the same structures and one k-point, VASP differed from our DFT code by a mean 0.7% in both 173 reaction energies (0.01 eV) and 100 removal energies (0.03 eV). Lower structures can still have been missed. A rebuilt layer's shift of levels depends on the structure that its search ended in, which all the methods share. In 76 such layers a second search moved it by a mean 22% (0.24 eV) in r²SCAN+rVV10, and by up to 2 eV, with a change of sign. It moved 78 plain overlayers' shifts by a mean 4%, and seven of those by 0.05 to 0.5 eV.", "doubts": ["Some of these results are doubtful; see the notes after them."], "lowest_structure_in_r²SCAN+rVV10": "Back bonds broken in the cell: 24. Added atoms that lie beneath a neighbour: 10. Atoms other than H, N, O, S and halogens that lie over 1.2 Å from the starting places that they best match: 8 Mo (up to 3.8 Å; 8 lifted by over 1.5 Å, and at most 2.8). With so many moved, another matching of the atoms could give far fewer broken and new bonds. New bonds among the surface's own atoms: 8 Mo–Mo.", "reaction_energies_eV (negative is downhill)": [{"reaction": "1/2 S₂(g) → S(surface)", "mean_from_the_starting_surface": {"r²SCAN+rVV10": -2.58, "RPBE": -1.96, "rev-vdW-DF2": -2.48}, "methods_on_its_sign": "they agree", "mean_from_12_to_16_in_the_cell": {"r²SCAN+rVV10": -1.5, "RPBE": -1.04, "rev-vdW-DF2": -1.42}}, {"reaction": "S(g) → S(surface)", "mean_from_the_starting_surface": {"r²SCAN+rVV10": -5.01, "RPBE": -4.3, "rev-vdW-DF2": -4.94}, "methods_on_its_sign": "they agree"}, {"reaction": "H₂S(g) → S(surface) + H₂(g)", "mean_from_the_starting_surface": {"r²SCAN+rVV10": -1.76, "RPBE": -1.19, "rev-vdW-DF2": -1.71}, "methods_on_its_sign": "they agree"}], "taking_off_an_atom": {"about": "The energy to take one atom of the surface into the gas, alone or with ligands from within 5 Å. PET-MAD-S ranked up to 12 unlike atoms that have enough within that reach, mostly with only their own and the nearest others, and DFT relaxed what the easiest of those left behind. That had no further search, so each value is an upper bound on its reaction's energy in this cell. A lone atom was taken from a modified site. Bonds and moves are net changes, since a like atom can drop into the hole. Only these products were tried.", "from_this_surface": [{"leaves_as": "Mo(g)", "its_unpaired_electrons_in_r²SCAN+rVV10": 6, "energy_eV": {"r²SCAN+rVV10": 5.72, "RPBE": 5.31, "rev-vdW-DF2": 6.47}, "methods_on_the_sign": "they agree", "bonds_cut": {"Mo–Mo": 5, "Mo–S": 3}, "atoms_tried": 6, "largest_move_of_the_rest_Å": 0.65, "doubts": ["Some of these results are doubtful; see the notes after them."], "notes_on_the_results": {"doubts": ["It's magnetic in r²SCAN+rVV10 (1.6 μB over all atoms) but hardly or not at all in RPBE, so that may be r²SCAN's known excess of magnetism."]}}], "from_the_starting_surface": [{"leaves_as": "Mo(g)", "its_unpaired_electrons_in_r²SCAN+rVV10": 6, "energy_eV": {"r²SCAN+rVV10": 7.0, "RPBE": 6.47, "rev-vdW-DF2": 7.65}, "methods_on_the_sign": "they agree", "bonds_cut": {"Mo–Mo": 5}, "atoms_tried": 3, "largest_move_of_the_rest_Å": 0.06, "doubts": ["Some of these results are doubtful; see the notes after them."], "notes_on_the_results": {"doubts": ["It's magnetic in r²SCAN+rVV10 (1.6 μB over all atoms) but hardly or not at all in RPBE, so that may be r²SCAN's known excess of magnetism.", "In r²SCAN+rVV10 the program warned of: unconfirmed state.", "In RPBE the program warned of: unconfirmed state.", "In rev-vdW-DF2 the program warned of: unconfirmed state."]}}]}, "the_modified_layer": {"about": "All in r²SCAN+rVV10, as means over each group. For the surface's own atoms, two numbers are the values before and after the modification. Bonds are judged by distance. A back bond joins two of the starting surface's atoms, other than H and terminal groups, and counts as broken once it's 25% longer or another atom has gone into it. ICOHP (more negative for a stronger covalent bond, and not a bond energy) and the bond order ICOBI come from our DFT code's own, still provisional projection, and compare only between bonds of the same elements. Bader's charges are left out where their basins are in doubt. Löwdin's depend on the projection, and show only trends.", "added_atoms": [{"atoms": "6 S, bonded to 3 Mo", "height_over_those_Å": 1.24, "Bader_charge_e": -0.8, "Löwdin_charge_e": -0.32, "S–Mo": {"length_Å": 2.435, "range_Å": [2.41, 2.51], "ICOHP_eV": -3.22, "ICOBI": 0.6}}, {"atoms": "4 S, bonded to 7 Mo, with at least one of those over 0.6 Å above it", "height_over_those_Å": 0.12, "Bader_charge_e": -1.17, "Löwdin_charge_e": -0.08, "S–Mo": {"length_Å": 2.533, "range_Å": [2.35, 2.75], "ICOHP_eV": -2.2, "ICOBI": 0.3}}, {"atoms": "2 S, bonded to 5 Mo, with at least one of those over 0.6 Å above it", "height_over_those_Å": 0.22, "Bader_charge_e": -0.99, "Löwdin_charge_e": -0.23, "S–Mo": {"length_Å": 2.493, "range_Å": [2.39, 2.67], "ICOHP_eV": -2.65, "ICOBI": 0.41}}, {"atoms": "2 S, bonded to 6 Mo, with at least one of those over 0.6 Å above it", "height_over_those_Å": 0.39, "Bader_charge_e": -1.05, "Löwdin_charge_e": -0.17, "S–Mo": {"length_Å": 2.505, "range_Å": [2.38, 2.78], "ICOHP_eV": -2.44, "ICOBI": 0.35}}, {"atoms": "2 S, bonded to 4 Mo, with at least one of those over 0.6 Å above it", "height_over_those_Å": 0.32, "Bader_charge_e": -0.88, "Löwdin_charge_e": -0.34, "S–Mo": {"length_Å": 2.534, "range_Å": [2.42, 2.79], "ICOHP_eV": -2.68, "ICOBI": 0.47}}], "lowest_and_highest_added_atom_over_the_starting_top_Å": [-1.36, 3.83], "mean_distance_to_the_nearest_like_added_atom_Å": {"S": 3.31}, "the_surface's_atoms": [{"atoms": "8 Mo, bonded to 1 S of the added atoms", "rise_Å": -0.02, "Bader_charge_e": [0.08, 0.17], "change_of_Löwdin_charge_e": -0.02, "back_bonds_an_atom": {"before": 8.0, "kept": 6.8, "broken": 1.2, "new": {"Mo": 0.2}}, "kept_back_bonds": {"to": "Mo", "length_Å": [2.731, 2.755], "ICOHP_eV": [-1.93, -1.95], "ICOBI": [0.454, 0.48]}}, {"atoms": "4 Mo, bonded to 2 S of the added atoms", "rise_Å": -0.06, "Bader_charge_e": [0.08, 0.3], "change_of_Löwdin_charge_e": 0.07, "back_bonds_an_atom": {"before": 7.5, "kept": 6.0, "broken": 1.5}, "kept_back_bonds": {"to": "Mo", "length_Å": [2.732, 2.762], "ICOHP_eV": [-1.91, -1.94], "ICOBI": [0.456, 0.5]}}, {"atoms": "2 Mo, bonded to 3 S of the added atoms", "rise_Å": -0.18, "Bader_charge_e": [0.05, 0.46], "change_of_Löwdin_charge_e": 0.1, "back_bonds_an_atom": {"before": 7.0, "kept": 5.0, "broken": 2.0, "new": {"Mo": 1.0}}, "kept_back_bonds": {"to": "Mo", "length_Å": [2.731, 2.779], "ICOHP_eV": [-1.93, -1.96], "ICOBI": [0.476, 0.536]}}, {"atoms": "2 Mo, bonded to 4 S of the added atoms", "rise_Å": 0.41, "Bader_charge_e": [0.05, 0.66], "change_of_Löwdin_charge_e": 0.14, "back_bonds_an_atom": {"before": 7.0, "kept": 7.0, "new": {"Mo": 1.0}}, "kept_back_bonds": {"to": "Mo", "length_Å": [2.704, 2.974], "ICOHP_eV": [-2.13, -1.23], "ICOBI": [0.56, 0.346]}}, {"atoms": "4 lifted Mo, bonded to 4 S of the added atoms", "rise_Å": 2.36, "Bader_charge_e": [-0.16, 1.03], "change_of_Löwdin_charge_e": 0.47, "back_bonds_an_atom": {"before": 5.0, "kept": 2.0, "broken": 3.0, "new": {"Mo": 2.0}}, "kept_back_bonds": {"to": "Mo", "length_Å": [2.679, 2.702], "ICOHP_eV": [-2.46, -1.9], "ICOBI": [0.683, 0.625]}}, {"atoms": "2 Mo, bonded to 5 S of the added atoms", "rise_Å": 0.66, "Bader_charge_e": [-0.16, 0.91], "change_of_Löwdin_charge_e": 0.34, "back_bonds_an_atom": {"before": 5.0, "kept": 2.0, "broken": 3.0, "new": {"Mo": 2.0}}, "kept_back_bonds": {"to": "Mo", "length_Å": [2.68, 2.786], "ICOHP_eV": [-2.46, -1.68], "ICOBI": [0.683, 0.574]}}, {"atoms": "4 lifted Mo, bonded to 5 S of the added atoms", "rise_Å": 1.73, "Bader_charge_e": [-0.05, 0.98], "change_of_Löwdin_charge_e": 0.33, "back_bonds_an_atom": {"before": 6.0, "kept": 3.5, "broken": 2.5, "new": {"Mo": 1.5}}, "kept_back_bonds": {"to": "Mo", "length_Å": [2.69, 2.916], "ICOHP_eV": [-2.29, -1.41], "ICOBI": [0.62, 0.454]}}], "broken_back_bonds_in_the_cell": 24, "the_cell's_net_and_summed_absolute_moments_μB": {"before": [0.0, 1.5], "after": [-0.0, 1.3], "note": "1.2 of that last sum lies on the held atoms at the slab's back, and not in the modified layer."}}, "levels_eV": {"work_function_before_and_after": {"r²SCAN+rVV10": [4.2, 5.28], "RPBE": [3.93, 5.03], "rev-vdW-DF2": [4.35, 5.34]}, "its_change": {"r²SCAN+rVV10": 1.08, "RPBE": 1.1, "rev-vdW-DF2": 0.99}}, "other_structures": {"others_that_r²SCAN+rVV10_relaxed_to_within_0.01_to_0.2_eV_a_cell": 1, "some_with_other_sites_or_bonds (which needn't be the next lowest)": [{"r²SCAN+rVV10_energy_above_this_one_eV_a_cell": 1.79, "added_atoms": "5 S bonded to 3 Mo; 3 S bonded to 4 Mo; 3 S bonded to 5 Mo, with at least one of those over 0.6 Å above it; 1 S bonded to 1 Mo; 1 S bonded to 2 Mo; 1 S bonded to 3 Mo, with at least one of those over 0.6 Å above it; 1 S bonded to 5 Mo; 1 S bonded to 6 Mo, with at least one of those over 0.6 Å above it. Broken bonds of the surface's own: 20. New ones: 6."}]}, "structure": {"about": "Relaxed in r²SCAN+rVV10, in Cartesian Å, and without its 32 deepest atoms.", "cell": [[10.891, 0.0, 0.0], [0.0, 8.893, 0.0], [0.0, 0.0, 28.0]], "added": ["S 7.04 1.86 14.61", "S 1.59 6.31 14.61", "S 8.49 4.83 13.58", "S 3.04 0.38 13.58", "S 4.39 4.58 13.56", "S 9.83 0.14 13.56", "S 5.80 7.53 12.58", "S 0.35 3.09 12.58", "S 5.55 1.59 11.48", "S 0.11 6.03 11.48", "S 6.74 4.52 10.62", "S 1.30 0.07 10.62", "S 2.96 4.02 10.62", "S 8.41 8.47 10.62", "S 4.51 7.02 9.43", "S 9.96 2.57 9.43"], "others": ["Mo 3.69 6.94 13.61", "Mo 9.14 2.50 13.61", "Mo 6.88 3.27 12.67", "Mo 1.43 7.72 12.67", "Mo 2.18 5.20 12.54", "Mo 7.63 0.75 12.54", "Mo 3.80 8.46 11.45", "Mo 9.25 4.02 11.45", "Mo 4.56 5.76 11.41", "Mo 10.00 1.32 11.41", "Mo 7.54 2.17 10.12", "Mo 2.10 6.61 10.12", "Mo 7.14 6.63 9.53", "Mo 1.69 2.18 9.53", "Mo 9.82 6.72 9.52", "Mo 4.37 2.27 9.52", "Mo 8.24 4.49 8.47", "Mo 2.79 0.04 8.47", "Mo 5.51 4.44 8.43", "Mo 0.07 8.88 8.43", "Mo 5.49 0.02 8.38", "Mo 0.05 4.47 8.38", "Mo 2.72 4.39 8.28", "Mo 8.17 8.84 8.28", "Mo 9.13 2.19 7.20", "Mo 3.68 6.64 7.20", "Mo 6.40 2.28 7.20", "Mo 0.95 6.73 7.20", "Mo 0.97 2.19 7.09", "Mo 6.42 6.64 7.09", "Mo 9.11 6.67 7.08", "Mo 3.66 2.22 7.08"]}, "notes_on_the_results": {"doubts": ["It's magnetic in r²SCAN+rVV10 (1.3 μB over all atoms) but hardly or not at all in RPBE, so that may be r²SCAN's known excess of magnetism.", "Of the starting surface: It's magnetic in r²SCAN+rVV10 (1.5 μB over all atoms) but hardly or not at all in RPBE, so that may be r²SCAN's known excess of magnetism."]}, "run_times": ["r²SCAN+rVV10 relaxation of the starting surface in our DFT code, with other functionals' single points (64 atoms): 2,673 s on 32 vCPUs (AMD EPYC).", "r²SCAN+rVV10 relaxations of a gas in our DFT code, with other functionals' single points, 5 runs (1 to 3 atoms): 29 to 924 s each on 8 vCPUs (AMD EPYC).", "relaxations with the treatment undone, on the learned potential PET-MAD-S (1.6): 21 s on 32 vCPUs (Intel Xeon).", "r²SCAN+rVV10 relaxations of the surfaces that products leave behind, in our DFT code, with other functionals' single points, 2 runs (63 to 79 atoms): 2,198 to 5,576 s each on 32 vCPUs (AMD EPYC).", "basin hopping on the learned potentials PET-MAD-XS and PET-MAD-S (1.6), 2 runs (80 atoms): 2,296 to 2,927 s each on 16 vCPUs (AMD EPYC).", "random changes to structures, with no calculation: 5 s on 4 vCPUs (Intel Xeon).", "relaxations with a learned potential, and not DFT (80 atoms): 32 s on one shared H100.", "r²SCAN+rVV10 relaxations of a coverage's candidates in our DFT code, with other functionals' single points, 2 runs (80 atoms): 7,046 to 16,765 s each on 32 vCPUs (AMD EPYC)."]}